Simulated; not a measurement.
{"formula": "Cr6C2N", "space_group": "P-31m", "property": "relaxed structure and formation energy", "method": {"name": "r²SCAN", "program": "dft", "known_error": "On magnetic metals in our tests, it missed measured formation enthalpies by 0.08 eV per atom and volumes by 2% on average. Its competing phases and elements may have used one too. Put on one zero, their energies agreed within 0.13 meV per atom in nine of ten, but about one magnetic run in fifty ended in another state."}, "notes": ["A learned potential took the relaxation's first steps, and DFT finished it. No distortion of lower symmetry was looked for, except any that an order of spins or orbitals brings, so the crystal may be unstable against one.", "The hull is built from a list of measured and predicted phases of these elements, in the same method. Most of those were relaxed by a learned potential and then loosely by DFT, which in a few left the potential's cell as it was.", "In our tests the cohesive energies of 22 transition metals missed by 0.4 eV per atom on average, and a compound carries its elements' errors in proportion.", "The states at the Fermi level are averaged over about 0.1 eV.", "Our list of phases has no other structure of this formula, so none was compared.", "r²SCAN can give a metal moments that are too large, or that the real one lacks, and can choose the wrong order.", "r²SCAN puts the magnetic metals Cr, Fe and Co too low in energy beside many of their compounds, so this crystal's energy above the hull may be too high."], "caution": "Some of these results are doubtful; see the notes after them.", "values": {"formation_energy_eV_per_atom": -0.118, "energy_above_hull_meV_per_atom": 76, "cohesive_energy_eV_per_atom": 4.67, "band_gap_eV": 0.0, "states_at_fermi_level_per_eV_per_atom": 0.54, "unenhanced_sommerfeld_coefficient_mJ_per_K2_per_mol_of_atoms": 1.26, "density_g_per_cm3": 6.29, "volume_Å3_per_atom": 10.26, "magnetic_order": "antiferromagnetic", "kind_of_order_is_decided_in_this_method": true, "net_moment_μB_per_formula_unit": 0.0, "dimensions_of_bonding": 3, "is_polar": false, "nearest_neighbours_Å": {"Cr–N": 1.97, "Cr–C": 1.98}, "neighbours": {"Cr": "1 N at 1.97 Å, 2 C at 1.98 Å and 12 Cr at 2.71 to 2.85 Å", "C": "6 Cr at 1.98 Å [CCr₆ octahedron]", "N": "6 Cr at 1.97 Å [NCr₆ octahedron]"}, "lowest_mixture_of_other_formulas": [{"formula": "Cr3C2", "space_group": "Pnma", "share_of_atoms": 0.556, "formation_energy_eV_per_atom": -0.004, "structure_is_from": "the Materials Project"}, {"formula": "CrN", "space_group": "Fm-3m", "share_of_atoms": 0.222, "formation_energy_eV_per_atom": -0.862, "structure_is_from": "the Materials Project"}, {"formula": "Cr", "share_of_atoms": 0.222}], "energy_above_that_mixture_meV_per_atom": 76}, "structure": {"cell": {"a": 4.893, "c": 4.455}, "sites": [["Cr", "6k", 0.3358, 0, 0.2548], ["C", "2c", "1/3", "2/3", 0], ["N", "1b", 0, 0, 0.5]], "relaxed_in": "r²SCAN", "before_relaxation": {"source": "a calculated one, made by putting other elements into a structure from the Materials Project or the Crystallography Open Database and relaxing it with the learned potential PET-OMat", "space_group": "P-31m", "cell": {"a": 4.837, "c": 4.333}, "sites": [["Cr", "6k", 0.3412, 0, 0.2612], ["C", "2c", "1/3", "2/3", 0], ["N", "1b", 0, 0, 0.5]]}}, "notes_on_the_results": {"notes": ["Through its 2 C and 1 N, Cr shares an edge with 1 Cr, and corners with 13 Cr (Cr–N/C–Cr 88 to 180°).", "The formation energy is relative to antiferromagnetic bcc Cr, graphite and N₂ molecules.", "In its magnetic order, a distortion strains the crystal by up to 1.1% and shifts atoms by up to 0.09 Å, which is averaged out in the structure that is given."]}, "run_times": {"relaxation_and_ground_state": ["r²SCAN single point, 14 runs (9 atoms): from 5 s (150 k-points, spin-polarised) to 35 s (1,100 k-points, spin-polarised) on 4 vCPUs, summing to 4.0 min.", "r²SCAN single point, 21 runs (spin-polarised): from 6 s (18 atoms, 320 k-points, light settings) to 58 s (9 atoms, 1,200 k-points) on 16 vCPUs (AMD EPYC), summing to 5.8 min.", "r²SCAN relaxation (9 atoms, 576 k-points, spin-polarised, 7 steps): 20 s on 4 vCPUs (Intel Xeon 6975P-C).", "r²SCAN relaxation, 7 runs (spin-polarised): from 13 s (9 atoms, 576 k-points, 6 steps) to 53 s (9 atoms, 576 k-points, 10 steps) on 16 vCPUs (AMD EPYC), summing to 4.2 min.", "r²SCAN single point (9 atoms, 576 k-points, spin-polarised, light settings): 54 s on 4 vCPUs (AMD EPYC).", "r²SCAN single point, 6 runs (spin-polarised, light settings): from 2.3 min to 6.5 min (both of those: 18 atoms, 288 k-points) on 16 vCPUs (AMD EPYC), summing to 24 min.", "r²SCAN single point with band energies (18 atoms, 600 k-points, bands at 369 k-points, spin-polarised): 63 s on 16 vCPUs (AMD EPYC).", "Together these used 9.6 vCPU-hours."]}}